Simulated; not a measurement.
{"formula": "Zr2AgAl", "space_group": "P4/mmm", "property": "relaxed structure and formation energy", "method": {"name": "r²SCAN", "program": "dft", "known_error": "On alloys and other crystals with few anions or none in our tests, it missed measured formation enthalpies by 0.05 eV per atom and volumes by 1.5% on average. Its competing phases and elements may have used any of our builds. Put on one zero, their energies agreed within 0.13 meV per atom in nine of ten, but about one magnetic run in fifty ended in another state."}, "notes": ["A learned potential took the relaxation's first steps, and DFT finished it. No distortion of lower symmetry was looked for, except any that an order of spins or orbitals brings, so the crystal may be unstable against one.", "The hull is built from a list of measured and predicted phases of these elements, in the same method. Most of those were relaxed by a learned potential and then loosely by DFT, which in a few left the potential's cell as it was.", "In our tests the cohesive energies of 22 transition metals missed by 0.4 eV per atom on average, and a compound carries its elements' errors in proportion.", "The states at the Fermi level are averaged over about 0.1 eV.", "The formation energy is relative to ω-Zr (lower in r²SCAN than its usual form), fcc Ag and fcc Al.", "Our list of phases has no other structure of this formula, so none was compared."], "values": {"formation_energy_eV_per_atom": -0.281, "energy_above_hull_meV_per_atom": 59, "cohesive_energy_eV_per_atom": 4.74, "band_gap_eV": 0.0, "states_at_fermi_level_per_eV_per_atom": 0.86, "unenhanced_sommerfeld_coefficient_mJ_per_K2_per_mol_of_atoms": 2.03, "density_g_per_cm3": 6.8, "volume_Å3_per_atom": 19.36, "magnetic_order": "none", "dimensions_of_bonding": 3, "is_polar": false, "nearest_neighbours_Å": {"Zr–Al": 2.96, "Zr–Ag": 3.03}, "neighbours": {"Zr": "4 Al at 2.96 Å, 4 Ag at 3.03 Å and 4 Zr at 3.06 Å [cuboctahedron]", "Ag": "8 Zr at 3.03 Å and 4 Ag at 3.06 Å [cuboctahedron]", "Al": "8 Zr at 2.96 Å and 4 Al at 3.06 Å [cuboctahedron]"}, "lowest_mixture_of_other_formulas": [{"formula": "Zr4Al3", "space_group": "P6/mmm", "share_of_atoms": 0.583, "formation_energy_eV_per_atom": -0.512, "structure_is_from": "the Materials Project"}, {"formula": "ZrAg", "space_group": "P4/nmm", "share_of_atoms": 0.333, "formation_energy_eV_per_atom": -0.123, "structure_is_from": "the Materials Project"}, {"formula": "Ag", "share_of_atoms": 0.083}], "energy_above_that_mixture_meV_per_atom": 59}, "structure": {"cell": {"a": 3.059, "c": 8.275}, "sites": [["Zr", "2g", 0, 0, 0.2559], ["Ag", "1c", 0.5, 0.5, 0], ["Al", "1d", 0.5, 0.5, 0.5]], "relaxed_in": "r²SCAN", "before_relaxation": {"source": "a calculated one from the Alexandria database", "space_group": "P4/mmm", "cell": {"a": 3.08, "c": 8.278}, "sites": [["Zr", "2g", 0, 0, 0.2572], ["Ag", "1c", 0.5, 0.5, 0], ["Al", "1d", 0.5, 0.5, 0.5]]}}, "notes_on_the_results": {"notes": ["No lower state came from starting with parallel or opposed spins. The first, coarse run had moments, which died in the relaxation."]}, "run_times": {"relaxation_and_ground_state": ["The learned potential PET-MAD, first guess at the structure, which DFT may not use (4 atoms): 11 s on 4 vCPUs (AMD EPYC).", "r²SCAN single point, 12 runs: from 5 s (4 atoms, 128 k-points, spin-polarised) to 16 s (8 atoms, 256 k-points, spin-polarised, light settings) on 4 vCPUs (AMD EPYC), summing to 1.8 min.", "r²SCAN relaxation, 2 runs (4 atoms, 486 k-points, spin-polarised, 5 steps): 18 to 21 s each on 4 vCPUs (AMD EPYC).", "r²SCAN relaxation (4 atoms, 2,700 k-points, 5 steps): 7 s on 16 vCPUs (AMD EPYC).", "r²SCAN single point with band energies (4 atoms, 588 k-points, bands at 256 k-points): 9 s on 4 vCPUs (AMD EPYC).", "Together these used 13 vCPU-minutes."]}}